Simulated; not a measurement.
{"formula": "YbTe", "space_group": "Fm-3m", "property": "the optical frequencies, with the atoms that move in each", "method": {"name": "lattice dynamics at Γ, starting from the crystal as relaxed in r²SCANh", "program": "our DFT code", "run_in": "r²SCANh", "as_run": ["Our DFT code calculated the vibrations at Γ by perturbation theory in r²SCANh, for the relaxed crystal."], "in_general": "The harmonic frequencies at the zone centre of the primitive cell are calculated in the ground state's own method and magnetic order, for a metal or an insulator. They leave out the longitudinal shift, anharmonicity and the rest of the zone, so they can't show that a crystal is stable. Against 15 or more crystals' measurements, r²SCAN's and HSE06's highest frequency was typically 2 or 3% off, more if soft. Our DFT code gives the force constants, or VASP the forces on displaced atoms, from which our own scripts take them. The scripts impose the crystal's symmetry and the acoustic sum rule, and find the modes."}, "notes": ["Our DFT code calculated the vibrations at Γ by perturbation theory in r²SCANh, for the relaxed crystal."], "values": {"lowest_optical_vibration_at_Γ_in_cm⁻¹": 109, "highest_vibration_at_Γ_without_the_longitudinal_shift_in_cm⁻¹": 109}, "structure": {"cell": {"a": 6.335}, "sites": [["Yb", "4a", 0, 0, 0], ["Te", "4b", 0.5, 0.5, 0.5]], "relaxed_in": "r²SCANh", "starting_structure": "a measured one from the Crystallography Open Database"}, "notes_on_the_results": {"notes": ["Optical vibrations at Γ in cm⁻¹: 109 (×3). Its kinetic energy is 58% Te and 42% Yb.", "Each element's frequency in cm⁻¹, if one of its atoms moved in every primitive cell, all in step, with the other atoms held, as a root mean square over sites and directions: Yb 71 and Te 83. The root mean square of all the frequencies at Γ, with the three acoustic ones as zero, is 77 cm⁻¹."]}, "run_times": {"this_calculation": ["Our DFT code, r²SCANh DFPT Γ-point phonons with their ground state (2 atoms, 9×9×9 k-mesh): 66 s on 32 vCPUs (AMD EPYC)."]}}